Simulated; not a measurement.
{"formula": "Zr2BS", "space_group": "R-3m", "property": "plasma frequency and Fermi velocity", "method": {"name": "r²SCAN", "program": "The DFT code and BoltzTraP2 26.3.1", "known_error": "In our tests on 28 metals, its plasma frequencies missed the measured ones by 13% in the median and were mostly too high, most of all in the magnets Fe and FeSn, at 1.7 and 2.6 times the measured."}, "notes": ["BoltzTraP2 interpolated the bands from 396 irreducible k-points. The sums over the Fermi surface are at 300 K, without spin–orbit coupling. The plasma frequency is Drude's, unscreened. All electrons are taken to have one mean free path λ, which isn't calculated. Correlations that make electrons heavier are left out."], "caution": "The crystal's structure or ground state is in some doubt; see the notes after the results.", "structure": {"cell": {"a": 3.538, "c": 18.249}, "sites": [["Zr", "6c", 0, 0, 0.2627], ["B", "3a", 0, 0, 0], ["S", "3b", 0, 0, 0.5]], "relaxed_in": "r²SCAN", "starting_structure": "a calculated one from the Alexandria database"}, "values": {"plasma_frequency_eV": 4.92, "rms_fermi_velocity_1e5_m_per_s": 7.08, "resistivity_times_mean_free_path_1e-16_ohm_m2": 14.4, "lowest_plasma_frequency_eV": 2.91, "highest_plasma_frequency_eV": 5.67, "resistivity_times_mean_free_path_along_best_axis_1e-16_ohm_m2": 10.9, "resistivity_times_mean_free_path_along_worst_axis_1e-16_ohm_m2": 39.9}, "ground_state": {"method": "r²SCAN", "program": "dft", "energy_above_hull_meV_per_atom": 23, "magnetic_order": "none"}, "notes_on_the_results": {"notes": ["The plasma frequency is 5.67 eV in the ab plane and 2.91 along c, with a root mean square of 4.92. On their own k-mesh, these sums have 0.31 states per eV and atom at the Fermi level.", "The resistivity times λ is 10.9 × 10⁻¹⁶ Ω m² in the ab plane and 39.9 along c, with a harmonic mean of 14.4.", "The remaining notes are on the crystal's structure and ground state.", "The crystal lies 23 meV per atom above another structure of this formula, one from OQMD in space group P6_3/mmc."]}, "run_times": {"this_property": ["r²SCAN single point with band energies, 3 runs (4 atoms, 864 k-points): from 6 s (bands at 132 k-points) to 20 s (bands at 320 k-points) on 4 vCPUs (AMD EPYC), summing to 34 s.", "BoltzTraP2, band interpolation and Boltzmann transport, 2 runs (4 atoms, 5 bands): 9 s (132 irreducible k-points) and 10 s (396 irreducible k-points) on 4 vCPUs (AMD EPYC).", "Together these used 3.5 vCPU-minutes."]}}